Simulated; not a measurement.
{"material": "amorphous Dy₀.₉Si₀.₁O₁.₅₅ on 4H-SiC", "family": "amorphous insulators on GaN and silicon carbide", "design": {"channel": "4H-SiC", "host": "Dy", "guest": "Si", "share": 0.1, "nitrogen": 0}, "what": "one cell of amorphous Dy₀.₉Si₀.₁O₁.₅₅", "formula": "Dy36O62Si4", "method": "Quenched from the melt with the learned potential PET-MAD, which also gave the vibrations, and relaxed with its cell in r²SCAN (our DFT code). The gap with vibrations is from one snapshot, so its difference from the gap at rest is noisy. A gap is at Γ. It passes over one filled level for every 20 anions, and up to as many empty ones that are spread over fewer than ten atoms. The optical permittivity is from r²SCAN in VASP.", "check_against_measurements": {"summary": "Barriers for holes were compared with 18 photoemission values from three groups, mostly of simple oxides on GaN. A change of insulator within one group's values was 0.63 eV off, against 1.03 eV for predicting no change, but among the metal oxides alone it was hardly better than predicting no change. Barriers for electrons failed the same check (1.6 eV off, no better than no change), and oxynitrides, the interface's own dipole and the other properties are unchecked.", "properties": {"barrier for holes": {"bar": "missed, with an error in a change of 0.63 eV, where 0.5 was allowed and predicting no change gives 1.03", "least_change_taken_as_resolved": "0.65 eV"}}, "failed": {"barrier for electrons": "an error in a change of 1.63 eV, against a bar of 0.50 and 1.60 for predicting no change"}}, "known_limit": "Against 12 measured cases on GaN and SiC, ten of this method's conduction edges were within about 0.8 eV, as often high as low. MgO's was about 3 eV too low, and that of an oxide of Al and Ti 1.5 eV too high. So a change in the barrier for electrons between insulators was no better than predicting none. Where our DFT code holds a lanthanide's 4f shell in the core, it uses pslibrary's PAW files with an added f projector. That projector was set by agreement with VASP, so a repeat in VASP isn't wholly independent.", "caveats": ["The learned potential treated Dy as Y. DFT has Dy with its 4f shell in the core, so the edges leave out any 4f levels.", "By our own rule, a cell is partly crystallised if its cations' strongest Bragg peak is over half a perfect crystal's. Glassy ones have 0.15 to 0.4 of it, and some lie between.", "The hybrid's gaps of these glasses can miss those of real films by about 2 eV either way. Silica's is 9.9 eV against a measured 8.9 (Afanas'ev and Stesmans, 2000), and MgO's barriers on GaN are 2.3 eV for holes and 0.1 for electrons, against a measured 1.2 and 2.8 (Supardan and colleagues, 2019)."], "quench_ps": 13.8, "partly_crystallised": false, "density_g_cm3": 7.762, "optical_permittivity_zz": 3.675, "gap_ev": {"r2scan": 3.824, "hse06": 4.842, "dielectric_dependent_pbe0": 5.772, "dielectric_dependent_pbe0_with_vibrations": 5.728}, "cations": {"Dy": {"anions_around": 6.528, "median_bond_angstrom": 2.3}, "Si": {"anions_around": 4.0, "median_bond_angstrom": 1.637}}, "largest_force_left_ev_angstrom": 0.021, "structure_from_learned_potential": {"lattice_angstrom": [[11.565, 0.0, 0.0], [0.0, 11.565, 0.0], [0.0, 0.0, 11.565]], "sites_fractional": [["O", 0.7193, 0.7263, 0.1177], ["Dy", 0.6603, 0.7148, 0.8993], ["Dy", 0.4292, 0.7861, 0.7006], ["O", 0.2182, 0.8386, 0.7435], ["Dy", 0.4315, 0.7247, 0.0617], ["O", 0.9468, 0.5229, 0.0992], ["O", 0.5919, 0.8684, 0.6328], ["Dy", 0.0128, 0.9298, 0.2683], ["O", 0.282, 0.8427, 0.0677], ["O", 0.7386, 0.2478, 0.2798], ["Dy", 0.2418, 0.0308, 0.7339], ["O", 0.5209, 0.3888, 0.9023], ["O", 0.0353, 0.7555, 0.1994], ["O", 0.1827, 0.3535, 0.5569], ["Dy", 0.1319, 0.4624, 0.7301], ["Dy", 0.1636, 0.7581, 0.5732], ["O", 0.0019, 0.834, 0.4443], ["O", 0.7942, 0.6751, 0.6268], ["Dy", 0.596, 0.2033, 0.151], ["O", 0.6577, 0.0909, 0.7624], ["O", 0.3981, 0.7087, 0.8814], ["Dy", 0.0787, 0.2076, 0.9076], ["O", 0.2017, 0.6478, 0.4065], ["Si", 0.9953, 0.9515, 0.5203], ["O", 0.7611, 0.5257, 0.3196], ["O", 0.3276, 0.6168, 0.6415], ["O", 0.5947, 0.0435, 0.2511], ["O", 0.9707, 0.0609, 0.4338], ["O", 0.0694, 0.0749, 0.1383], ["O", 0.1004, 0.1646, 0.726], ["Dy", 0.6043, 0.2856, 0.7428], ["Dy", 0.4068, 0.5294, 0.7949], ["Dy", 0.5345, 0.0315, 0.9044], ["O", 0.4753, 0.9858, 0.4299], ["O", 0.8576, 0.1914, 0.6209], ["O", 0.2754, 0.6025, 0.103], ["O", 0.7872, 0.8474, 0.8437], ["Dy", 0.21, 0.7343, 0.2332], ["O", 0.5579, 0.8603, 0.9988], ["Dy", 0.3586, 0.2597, 0.9289], ["Si", 0.5702, 0.4345, 0.0269], ["O", 0.6962, 0.3779, 0.0558], ["O", 0.5889, 0.6575, 0.4726], ["O", 0.3381, 0.8204, 0.5206], ["O", 0.4568, 0.1821, 0.7915], ["Dy", 0.1185, 0.2481, 0.2165], ["Dy", 0.9077, 0.7084, 0.0732], ["O", 0.2149, 0.5547, 0.8782], ["Dy", 0.8596, 0.4278, 0.9521], ["Dy", 0.8618, 0.3949, 0.2442], ["Dy", 0.0493, 0.2166, 0.5561], ["O", 0.8646, 0.9336, 0.1522], ["Dy", 0.3949, 0.6393, 0.4621], ["Dy", 0.6825, 0.9112, 0.1359], ["O", 0.5092, 0.429, 0.6568], ["Dy", 0.263, 0.0302, 0.1117], ["O", 0.0075, 0.3287, 0.3639], ["O", 0.4414, 0.1254, 0.0481], ["Dy", 0.658, 0.5492, 0.6059], ["Dy", 0.3614, 0.4741, 0.2247], ["O", 0.0208, 0.7387, 0.9285], ["O", 0.2626, 0.1438, 0.2816], ["O", 0.443, 0.6498, 0.261], ["O", 0.9471, 0.2858, 0.097], ["Dy", 0.8267, 0.0209, 0.7723], ["Dy", 0.7294, 0.8188, 0.533], ["O", 0.3521, 0.4503, 0.4137], ["O", 0.7484, 0.3768, 0.5776], ["Dy", 0.5182, 0.046, 0.6194], ["O", 0.0636, 0.6337, 0.6738], ["Dy", 0.9153, 0.7122, 0.7683], ["Dy", 0.2903, 0.0077, 0.425], ["Si", 0.5988, 0.9741, 0.3711], ["Dy", 0.2049, 0.7436, 0.9025], ["Dy", 0.3692, 0.315, 0.5848], ["Dy", 0.1459, 0.4659, 0.4147], ["O", 0.9246, 0.1018, 0.9057], ["O", 0.2035, 0.3019, 0.0404], ["O", 0.6519, 0.8467, 0.3336], ["O", 0.6916, 0.021, 0.467], ["Dy", 0.8793, 0.1102, 0.08], ["O", 0.6898, 0.0863, 0.0368], ["O", 0.1291, 0.9735, 0.5645], ["Dy", 0.6416, 0.6513, 0.2811], ["O", 0.5569, 0.5728, 0.0329], ["O", 0.7905, 0.3391, 0.7922], ["O", 0.3294, 0.1197, 0.5796], ["O", 0.2058, 0.915, 0.2819], ["Dy", 0.1323, 0.4813, 0.0365], ["O", 0.4842, 0.3694, 0.1222], ["O", 0.0336, 0.3963, 0.8838], ["O", 0.3008, 0.3651, 0.7666], ["O", 0.2349, 0.0948, 0.9203], ["Si", 0.8482, 0.3282, 0.6646], ["O", 0.973, 0.3806, 0.6414], ["O", 0.1787, 0.4333, 0.2335], ["Dy", 0.7276, 0.2099, 0.4654], ["O", 0.5707, 0.6401, 0.7512], ["O", 0.5643, 0.2208, 0.5571], ["O", 0.4227, 0.9602, 0.7678], ["O", 0.9004, 0.9237, 0.6221], ["O", 0.8154, 0.6034, 0.8959]]}, "structure_after_r2scan": {"lattice_angstrom": [[11.669, 0.192, 0.118], [0.192, 11.541, 0.095], [0.118, 0.095, 11.052]], "sites_fractional": [["O", 0.7173, 0.7216, 0.1224], ["Dy", 0.6689, 0.7206, 0.8677], ["Dy", 0.4431, 0.7838, 0.6879], ["O", 0.1651, 0.8451, 0.7515], ["Dy", 0.4396, 0.7284, 0.056], ["O", 0.9217, 0.5291, 0.1177], ["O", 0.6152, 0.8656, 0.6856], ["Dy", 0.0153, 0.9354, 0.2594], ["O", 0.2894, 0.8494, 0.0632], ["O", 0.7508, 0.2277, 0.2674], ["Dy", 0.2336, 0.0336, 0.7396], ["O", 0.5265, 0.379, 0.8966], ["O", 0.0408, 0.7598, 0.1882], ["O", 0.1874, 0.3664, 0.5346], ["Dy", 0.1417, 0.4425, 0.7325], ["Dy", 0.1706, 0.7486, 0.5766], ["O", 0.034, 0.8411, 0.4505], ["O", 0.7974, 0.6671, 0.633], ["Dy", 0.5887, 0.2052, 0.1501], ["O", 0.6633, 0.0902, 0.7596], ["O", 0.3966, 0.7123, 0.8695], ["Dy", 0.0738, 0.2145, 0.9311], ["O", 0.2128, 0.634, 0.4055], ["Si", 0.9889, 0.9575, 0.5205], ["O", 0.7363, 0.5186, 0.3635], ["O", 0.3263, 0.6271, 0.6442], ["O", 0.5925, 0.0423, 0.2497], ["O", 0.9333, 0.0474, 0.4191], ["O", 0.0669, 0.0883, 0.1361], ["O", 0.1221, 0.2069, 0.7386], ["Dy", 0.6113, 0.2841, 0.7327], ["Dy", 0.4153, 0.5284, 0.79], ["Dy", 0.5302, 0.0314, 0.9009], ["O", 0.4735, 0.9744, 0.4365], ["O", 0.8818, 0.1789, 0.6299], ["O", 0.2696, 0.6136, 0.0966], ["O", 0.8239, 0.8377, 0.8697], ["Dy", 0.2139, 0.7397, 0.2366], ["O", 0.5656, 0.8568, 0.9866], ["Dy", 0.355, 0.2651, 0.9234], ["Si", 0.5669, 0.4353, 0.0231], ["O", 0.691, 0.3806, 0.0663], ["O", 0.5801, 0.6804, 0.4843], ["O", 0.3285, 0.8287, 0.5223], ["O", 0.4612, 0.1787, 0.783], ["Dy", 0.1108, 0.2637, 0.2267], ["Dy", 0.902, 0.7164, 0.0654], ["O", 0.2273, 0.5445, 0.8739], ["Dy", 0.8546, 0.432, 0.9556], ["Dy", 0.8439, 0.3985, 0.2526], ["Dy", 0.0688, 0.2188, 0.5562], ["O", 0.8651, 0.9345, 0.145], ["Dy", 0.3982, 0.6181, 0.4628], ["Dy", 0.6863, 0.9094, 0.1282], ["O", 0.5177, 0.4318, 0.6374], ["Dy", 0.2635, 0.038, 0.1157], ["O", 0.9838, 0.3313, 0.3742], ["O", 0.4401, 0.1284, 0.0501], ["Dy", 0.6702, 0.537, 0.5796], ["Dy", 0.341, 0.4728, 0.2256], ["O", 0.0369, 0.6749, 0.9323], ["O", 0.252, 0.1515, 0.292], ["O", 0.4413, 0.6489, 0.2553], ["O", 0.9448, 0.2944, 0.1013], ["Dy", 0.8303, 0.0157, 0.7869], ["Dy", 0.7257, 0.8159, 0.5448], ["O", 0.3961, 0.4397, 0.4062], ["O", 0.7529, 0.3516, 0.5731], ["Dy", 0.5174, 0.0507, 0.6213], ["O", 0.0654, 0.6011, 0.6326], ["Dy", 0.9342, 0.6998, 0.7617], ["Dy", 0.2875, 0.0064, 0.4304], ["Si", 0.5961, 0.9683, 0.3724], ["Dy", 0.2108, 0.738, 0.9092], ["Dy", 0.3812, 0.315, 0.5651], ["Dy", 0.086, 0.4907, 0.4405], ["O", 0.9241, 0.11, 0.9129], ["O", 0.2033, 0.3165, 0.0503], ["O", 0.6545, 0.8437, 0.331], ["O", 0.683, 0.0079, 0.4774], ["Dy", 0.8658, 0.1238, 0.0957], ["O", 0.6859, 0.0891, 0.029], ["O", 0.1074, 0.0196, 0.5641], ["Dy", 0.6325, 0.6528, 0.2855], ["O", 0.5566, 0.5738, 0.0102], ["O", 0.794, 0.3338, 0.796], ["O", 0.3259, 0.1226, 0.5795], ["O", 0.2059, 0.9229, 0.2769], ["Dy", 0.1173, 0.5022, 0.039], ["O", 0.4754, 0.3761, 0.1203], ["O", 0.0305, 0.404, 0.8911], ["O", 0.3172, 0.366, 0.7508], ["O", 0.2365, 0.1038, 0.9255], ["Si", 0.8572, 0.317, 0.665], ["O", 0.973, 0.3817, 0.632], ["O", 0.1553, 0.45, 0.2502], ["Dy", 0.754, 0.1824, 0.4625], ["O", 0.5738, 0.6302, 0.7357], ["O", 0.5715, 0.2139, 0.5438], ["O", 0.4077, 0.9556, 0.7651], ["O", 0.8968, 0.9138, 0.6243], ["O", 0.8187, 0.6037, 0.8874]]}, "run_times": ["r²SCAN and HSE06 on the channel's crystal in our DFT code (8 atoms): 8 s on 16 vCPUs (Intel Xeon).", "melt, quench and vibrations of the glass with PET-MAD, 6 runs (102 atoms): 1,871 to 2,344 s each on 4 vCPUs (AMD EPYC, Intel Xeon).", "r²SCAN relaxation of the glass in our DFT code, 6 runs (102 atoms): 235 to 372 s each on 16 vCPUs (AMD EPYC, Intel Xeon).", "levels of the glass in our DFT code, once with HSE06 and twice with dielectric-dependent PBE0, 6 runs (102 atoms): 291 to 630 s each on 16 vCPUs (AMD EPYC, Intel Xeon).", "melt and quench of the insulator on the channel with PET-MAD, 10 runs (272 atoms): 1,136 to 2,006 s each on 16 vCPUs (AMD EPYC).", "r²SCAN relaxation of the stack in our DFT code, 10 runs (368 atoms): 207 to 500 s each on 16 vCPUs (Intel Xeon)."]}